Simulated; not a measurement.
{"formula": "ZnGaPS", "space_group": "R3m", "property": "Seebeck coefficient against doping and temperature", "of": {"carriers": "holes"}, "method": {"name": "Boltzmann equation at a constant relaxation time, on r²SCAN's bands with spin–orbit coupling", "program": "The DFT code and BoltzTraP2 26.3.1"}, "notes": ["BoltzTraP2 interpolated the bands from 378 k-points that symmetry leaves distinct, and misses further points near the edges by about 1 meV.", "Each mass is that of one parabolic band with as many holes and the same conductivity or Seebeck coefficient.", "The values without an axis are for grains of all orientations side by side.", "While one sign of carrier conducts, the coefficient depends on how the relaxation time changes with energy, and not on its length. The second set of values has scattering in proportion to the density of states, which in doped crystals missed measurements by more, nearly always falling short, and sometimes had the wrong sign.", "Doping only moves the Fermi level in the static crystal's bands, which is crude at 10²¹ per cm³. Phonon drag and polarons are left out, and whether the crystal can be so doped or so heated isn't calculated.", "The remaining notes are on the crystal's structure and ground state.", "The gap in r²SCAN is typically 20 to 30% too narrow, by our tests."], "caution": "Some of these results are doubtful; see the notes after them.", "structure": {"cell": {"a": 3.834, "c": 18.836}, "sites": [["Zn", "3a", 0, 0, 0], ["Ga", "3a", 0, 0, 0.4972], ["P", "3a", 0, 0, 0.1242], ["S", "3a", 0, 0, 0.6218]], "relaxed_in": "r²SCAN", "starting_structure": "a calculated one from the Materials Project"}, "values": {"net_doping_per_cm3": [1e+18, 1e+19, 1e+20, 1e+21], "seebeck_coefficient_microvolt_per_K": {"300 K": [480, 292, 134, 45], "600 K": [599, 402, 217, 86], "900 K": [666, 468, 276, 121]}, "seebeck_coefficient_with_scattering_by_density_of_states_microvolt_per_K": {"300 K": [367, 189, 81, 15], "600 K": [504, 310, 142, 39], "900 K": [576, 379, 195, 66]}, "seebeck_coefficient_by_axis_microvolt_per_K": {"a": {"300 K": [480, 292, 134, 42], "600 K": [597, 400, 215, 81], "900 K": [661, 463, 271, 114]}, "c": {"300 K": [484, 293, 133, 67], "600 K": [614, 418, 237, 119], "900 K": [702, 505, 316, 160]}}, "conductivity_over_relaxation_time_1e18_per_ohm_m_s": {"300 K": [0.054, 0.53, 5.2, 42], "600 K": [0.05, 0.5, 4.9, 42], "900 K": [0.047, 0.47, 4.6, 41]}, "conductivity_over_relaxation_time_by_axis_1e18_per_ohm_m_s": {"a": {"300 K": [0.073, 0.71, 7.0, 55], "600 K": [0.067, 0.67, 6.6, 54], "900 K": [0.062, 0.62, 6.1, 52]}, "c": {"300 K": [0.015, 0.15, 1.5, 17], "600 K": [0.015, 0.15, 1.5, 18], "900 K": [0.016, 0.16, 1.6, 19]}}, "fermi_level_below_the_valence_band_top_eV": {"300 K": [-0.07, 0.0, 0.09, 0.3], "600 K": [-0.21, -0.09, 0.05, 0.28], "900 K": [-0.38, -0.2, -0.01, 0.26]}, "conductivity_mass_in_electron_masses": {"300 K": [0.53, 0.54, 0.55, 0.66], "600 K": [0.56, 0.56, 0.58, 0.67], "900 K": [0.6, 0.6, 0.61, 0.69]}, "seebeck_mass_in_electron_masses": {"300 K": [0.9, 0.96, 1.1, 1.5], "600 K": [1.1, 1.1, 1.2, 1.5], "900 K": [1.3, 1.3, 1.3, 1.5]}, "highest_power_factor_over_relaxation_time_1e10_W_per_m_K2_s": {"300 K": 9.4, "600 K": 31, "900 K": 60}, "doping_at_that_power_factor_per_cm3": {"300 K": 1e+20, "600 K": 1e+21, "900 K": 1e+21}, "seebeck_coefficient_at_that_power_factor_microvolt_per_K": {"300 K": 118, "600 K": 86, "900 K": 121}, "with_a_coefficient_of_at_least_100_microvolt_per_K": {"highest_power_factor_over_relaxation_time_1e10_W_per_m_K2_s": {"600 K": 31}, "doping_at_that_power_factor_per_cm3": {"600 K": 7e+20}, "seebeck_coefficient_at_that_power_factor_microvolt_per_K": {"600 K": 101}}, "gap_of_these_bands_eV": 2.25}, "ground_state": {"method": "r²SCAN", "program": "dft", "energy_above_hull_meV_per_atom": 25, "magnetic_order": "none"}, "notes_on_the_results": {"notes": ["The bands have a gap of 2.25 eV, against a gap of 2.28 eV without spin–orbit coupling.", "Within 0.3 eV of their top, the valence bands have maxima at Γ (one valley), at Γ (one valley, 0.05 eV lower) and at Γ (one valley, 0.26 eV lower).", "The highest power factor is sought among the dopings of 10¹⁷ to 10²¹ per cm³ that give the coefficient the carriers' own sign, and leave the Fermi level within 0.5 eV of the gap. At 600 and 900 K it is still rising at one of those limits. At 600 K its coefficient is under 100 μV/K in size, so the carriers' own conduction of heat would leave a poor thermoelectric."], "on_the_method": {"known_error": "In our only tests with gaps over 1 eV in r²SCAN, on three oxides and TiCoSb, whose gaps reach 2.2 eV, it fell short of all 14 measured coefficients, typically by a third."}}, "run_times": {"this_property": ["r²SCAN+SOC single point with band energies, 2 runs (4 atoms, 108 k-points): 7 s (bands at 3 k-points) and 14 s (bands at 58 k-points) on 4 vCPUs (AMD EPYC).", "r²SCAN+SOC single point with band energies, 2 runs (4 atoms, 108 k-points): 10 s (bands at 164 k-points) and 11 s (bands at 189 k-points) on 16 vCPUs (AMD EPYC).", "BoltzTraP2, band interpolation and Boltzmann transport (4 atoms, 10 bands, 378 irreducible k-points): 25 s on 4 vCPUs (AMD EPYC).", "BoltzTraP2, band interpolation and search for valleys (4 atoms, 10 bands, 378 irreducible k-points): 26 s on 4 vCPUs (AMD EPYC).", "Together these used 10 vCPU-minutes."]}}